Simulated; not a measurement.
{"formula": "CaFeTeO6", "space_group": "P312", "property": "dielectric response", "method": {"name": "r²SCAN+U (U = 2.5 eV on Fe) finite displacements for the vibrations and the Born charges, by forces and Berry phases, and PBEsol+U (U = 3.5 eV on Fe) perturbation theory for the electronic permittivity, at 0 K, in its magnetic order and averaged over that order's domains", "program": "dft", "known_error": "In our tests on magnetic insulators, nearly all with a U, PBEsol's electronic permittivity on its own structures was typically 17% above the measured one (17 crystals, whose mean errors ran from 5 to 40%), and in CrN, where it stood in as it does here, both permittivities were about 35% above those of one measured film."}, "notes": ["The indices and the reflectance, at normal incidence, hold well below the gap and above the vibrations, and the polarisability is by Clausius and Mossotti's relation. A single permittivity is a mean over directions, and the single index and the reflectance follow from the mean electronic permittivity. The principal indices are listed lowest first, and the birefringence is their spread.", "Tensors have x along a and y in the plane of a and b, and a Born tensor is that of the atom at its site's listed position, with a row for each direction of the field.", "The listed frequencies are harmonic, at Γ and transverse, with each degenerate set given once. Stability away from Γ wasn't calculated.", "The static permittivity is for a cell that keeps its shape, so it leaves out any part from a piezoelectric strain.", "The values leave out spin–orbit coupling.", "The remaining notes are on the crystal's structure and ground state.", "In our tests on oxides, the gap in r²SCAN with a U missed measured ones by 0.5 eV on average, and was about as often too wide as too narrow.", "r²SCAN+U can choose the wrong magnetic order, or give one to a crystal that really has none."], "caution": "Some of these results are doubtful; see the notes after them.", "structure": {"cell": {"a": 5.108, "c": 5.048}, "sites": [["Ca", "1a", 0, 0, 0], ["Fe", "1d", "1/3", "2/3", 0.5], ["Te", "1f", "2/3", "1/3", 0.5], ["O", "6l", 0.3739, 0.0032, 0.7125]], "relaxed_in": "r²SCAN+U (U = 2.5 eV on Fe)", "starting_structure": "a calculated one, made by putting other elements into a structure from the Materials Project or the Crystallography Open Database and relaxing it with the learned potential PET-OMat"}, "values": {"static_permittivity": 13.8, "electronic_permittivity": 6.12, "ionic_permittivity": 7.7, "refractive_index": 2.47, "principal_refractive_indices": [1.932, 2.704, 2.704], "birefringence": 0.771, "reflectance_below_the_gap": 0.18, "electronic_polarisability_Å3_per_formula_unit": 17.2, "static_permittivity_tensor": [[16.7, 0, 0], [0, 16.7, 0], [0, 0, 7.97]], "electronic_permittivity_tensor": [[7.31, 0, 0], [0, 7.31, 0], [0, 0, 3.73]], "born_charges_e": [{"site": "Ca", "mean": 2.76, "tensor": [[2.48, 0, 0], [0, 2.48, 0], [0, 0, 3.31]]}, {"site": "Fe", "mean": 3.5, "tensor": [[4.29, 0, 0], [0, 4.29, 0], [0, 0, 1.93]]}, {"site": "Te", "mean": 5.13, "tensor": [[6.54, 0, 0], [0, 6.54, 0], [0, 0, 2.32]]}, {"site": "O", "mean": -1.9, "tensor": [[-1.51, 0.17, 0.25], [0.16, -2.93, -0.28], [0.47, -0.12, -1.26]]}], "infrared_active_frequencies_cm-1": [176, 189, 190, 231, 282, 282, 362, 421, 479, 534, 583, 623, 684], "permittivity_that_each_adds": [0.01, 0.87, 1.21, 0.01, 2.57, 0.22, 0.02, 0.29, 2.06, 0.18, 0.04, 0.14, 0.09], "other_optical_frequencies_cm-1": [331, 588, 695], "highest_polar_longitudinal_frequency_cm-1": 698}, "ground_state": {"method": "r²SCAN+U", "program": "dft", "energy_above_hull_meV_per_atom": 33, "magnetic_order": "ferromagnetic", "kind_of_order_is_decided_in_this_method": false}, "notes_on_the_results": {"notes": ["Perturbation theory here doesn't take r²SCAN with spin, so the electronic permittivity is PBEsol+U's, on the same structure. HSE06 gave no electronic permittivity. In HSE06 the crystal doesn't keep its magnetic order. So PBEsol stood in for HSE06, with a U of 3.5 eV on Fe. In our tests PBEsol+U's value was 8 to 34% above HSE06's in seven magnets, and 81% in one with a narrow gap, so it doesn't compare well with another crystal's in HSE06.", "Of the 7.70 that the ions add to the mean permittivity, 2.57 comes from the vibration at 282 cm⁻¹ (kinetic energy 82% O and 17% Te), 2.06 from that at 479 cm⁻¹ (86% O and 12% Fe) and 1.21 from that at 190 cm⁻¹ (86% Ca). The lowest vibration that adds 0.1 or more is at 189 cm⁻¹ (53% Ca and 46% O), and adds 0.87. The polar vibrations' mean frequency, weighted by what each adds and taken over inverse squares, is 270 cm⁻¹.", "The lowest optical vibration's kinetic energy is 53% Fe and 39% Te, and the highest one's 100% O.", "With so narrow a gap the electronic permittivity can be far off.", "For comparison, the crystal was relaxed again and calculated wholly in PBEsol, with a U of 3.5 eV on Fe. Its volume there is 0.3% smaller. Its gap on the k-mesh is then 0.49 eV. That gives a mean electronic permittivity of 5.89 and a static one of 14.3, with the lowest vibration at 167 cm⁻¹. That relaxation, and any run in PBEsol with phonons or Berry phases, count in this record's times, but not in its values.", "The remaining notes are on the crystal's structure and ground state.", "The magnetic order is undecided, since the lowest states are too close to rank with confidence.", "A distortion to a lower symmetry strains the crystal by up to 2.7% and shifts atoms by up to 0.07 Å, which is averaged out in the structure that is given."]}, "run_times": {"this_property": ["r²SCAN+U finite-difference Γ-point phonons with their ground state (9 atoms, 360 k-points, spin-polarised): 3.7 min on 16 vCPUs (AMD EPYC).", "r²SCAN+U single point with Berry-phase polarisation, 28 runs (9 atoms, 8×8×8 k-mesh, spin-polarised): 13 to 37 s each on 16 vCPUs (AMD EPYC), summing to 12 min.", "HSE06 single point (9 atoms, 72 k-points, spin-polarised): 17 min on 16 vCPUs (AMD EPYC).", "PBEsol+U single point, 17 runs (9 atoms, spin-polarised): from 8 s (48 k-points, light settings) to 34 s (384 k-points) on 4 vCPUs (AMD EPYC), summing to 4.3 min.", "PBEsol+U search for the lowest filling of the orbitals, 3 runs (9 atoms, 3×3×3 k-mesh, spin-polarised, light settings): 6 to 7 s each on 4 vCPUs (AMD EPYC), summing to 20 s.", "PBEsol+U single point with band energies, 2 runs (9 atoms, 360 k-points, bands at 297 k-points, spin-polarised): 23 to 27 s each on 16 vCPUs (AMD EPYC).", "PBEsol+U single point with band energies, 2 runs (9 atoms, 360 k-points, bands at 10 k-points, spin-polarised): 26 to 29 s each on 4 vCPUs (AMD EPYC).", "PBEsol+U DFPT permittivity and Born charges with their ground state (9 atoms, 360 k-points, further k-points of its own for the field's response, spin-polarised): 82 s on 16 vCPUs (AMD EPYC).", "PBEsol+U relaxation (9 atoms, 180 k-points, spin-polarised, 9 steps): 22 s on 16 vCPUs (AMD EPYC).", "PBEsol+U DFPT Γ-point phonons, permittivity and Born charges with their ground state (9 atoms, 360 k-points, further k-points of its own for the field's response, spin-polarised): 1.9 min on 16 vCPUs (AMD EPYC).", "Together these used 10 vCPU-hours."]}}